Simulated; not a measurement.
{"material": "amorphous Ge₂₈S₇₂", "family": "selector and phase-change alloys", "design": {"base": "S", "second": "Ge", "second_percent": 28, "third": null, "third_percent": 0, "fourth": null, "fourth_percent": 0}, "nominal_atomic_percent": {"Ge": 28.0, "S": 72.0}, "method": "A learned potential (a NEP) cooled 6 melts of about 100 atoms (starting temperature 1200 K) at 0.7 K/ps, under 0.3 GPa, and another, PET-MAD, annealed them. r²SCAN+rVV10 then relaxed each glass's atoms and volume at 0 K. The melts were cooled under a load, which was chosen to bring six trial glasses near their measured densities. So fast a quench leaves more disorder than a real glass has, and the composition may really crystallise or unmix. VASP then calculated the cells in r²SCAN+rVV10 at one k-point, without spin. A cell counts as relaxed if no force is over 0.15 eV/Å. A learned potential proposes how the ions follow a strain or a field, and directions in which it slides are pinned. That can leave one cell's modulus a fifth too high. The moduli are Voigt's averages, an upper bound. Neighbours are counted within 0.4 Å of the sum of their covalent radii but not across four-membered rings, and their means are over the atoms. The mean bond length averages each kind of bond's median. The formation energy is from the elements' crystals and molecules, whose runs had their own cutoff and k-meshes, with no correction. The electrons' responses are plain r²SCAN's. The spectrum is of independent electrons on a finer mesh, with the empty bands raised by HSE06's shift. Tauc's line is fitted where α is 100,000 to 400,000 per cm. The index is at 1550 nm, from that spectrum alone. The index leaves out the defects' absorption, below the Tauc gap or under 0.25 eV in r²SCAN. A nearly gapless cell's index can be a fifth from the others'.", "check_against_measurements": {"summary": "Against measurements on chalcogenide films and glasses, this method's mean error, and its root-mean-square error in a change, were: density 3% low and 4% (32 cases, and 1 with no value); Young's modulus 14% low and 20% (32 cases); index 7% high and 11% (18 cases); dielectric constant κ 4% high and 24% (8 cases, and 2 with no value); Tauc gap 22% low and 29% (27 cases). Over amorphous materials of all sorts, they were 1% high and 2% for 50 bond lengths, and 1% high and 13% for 53 coordination numbers. Between like materials the Tauc gap did no better than predicting no change. There were too few cases to judge dielectric constant κ. No formation energy or thermal conductivity was compared.", "properties": {"density": {"bar": "met", "least_change_taken_as_resolved": "10%"}, "Young's modulus": {"bar": "missed, with an error in a change of 20%, against a bar of 13% and 44% for predicting no change", "least_change_taken_as_resolved": "22%"}, "refractive index": {"bar": "missed, with an error in a change of 11%, against a bar of 3.5% and 22% for predicting no change", "least_change_taken_as_resolved": "13%"}, "mean bond length": {"bar": "missed, with an error in a change of 2.7% among films, against a bar of 2% and 22% for predicting no change", "least_change_taken_as_resolved": "4%"}, "mean coordination number": {"bar": "missed, with an error in a change of 13% (15% among films), against a bar of 10% and 69% for predicting no change", "least_change_taken_as_resolved": "17%"}}, "failed": {"Tauc gap, between like materials": "an error in a change of 29%, against a bar of 9% and 24% for predicting no change"}}, "remarks": ["Tauc's line is fitted to the cells' mean r²SCAN spectrum of independent electrons, raised by that much, where α is 100,000 to 400,000 cm⁻¹."], "density_g_per_cm3": {"mean": 2.521, "standard_error": 0.032, "cells": 6}, "youngs_modulus_gpa": {"mean": 11.386, "standard_error": 0.944, "cells": 6}, "refractive_index": {"mean": 2.013, "standard_error": 0.027, "cells": 4}, "static_dielectric_constant": {"mean": 5.773, "standard_error": 0.498, "cells": 4}, "tauc_gap_ev": {"mean": 2.284, "standard_error": 0.049, "cells": 4}, "mean_coordination": {"mean": 2.56, "standard_error": 0.0, "cells": 6}, "mean_bond_length_angstrom": {"mean": 2.213, "standard_error": 0.0, "cells": 6}, "formation_energy_ev_per_atom": {"mean": -0.233, "standard_error": 0.003, "cells": 6}, "reuss_lower_bound_on_youngs_modulus_gpa": 6.28, "neighbours": {"Ge": {"S": {"number": 4.0, "median_distance_angstrom": 2.236}}, "S": {"Ge": {"number": 1.556, "median_distance_angstrom": 2.236}, "S": {"number": 0.444, "median_distance_angstrom": 2.048}}}, "spectrum": {"note": "Near and below the gap it includes the defect states that so fast a quench leaves.", "photon_energy_ev": [1.3, 1.8, 2.3, 2.8, 3.3, 3.8, 4.3, 4.8, 5.3], "epsilon_2": [0.0, 0.004, 0.005, 0.141, 0.656, 1.488, 2.681, 3.187, 3.3]}, "notes_on_the_results": {"remarks": ["HSE06's highest filled and lowest empty levels at Γ, which may be a defect's, lie 2.48, 2.85, 3.04, 1.63 eV apart in the cells. It puts the six levels on each side of the gap 0.75 eV further apart, on average, than r²SCAN does.", "The cells' own indices are 1.981, 2.021, 1.963, 2.084, and those cells' mean density is 2.502 g/cm³."]}, "run_times": ["melt and quench on a learned NEP in LAMMPS, and an anneal on PET-MAD-S 1.6, 6 runs (100 atoms): 797 to 855 s each on 4 vCPUs (Intel Xeon).", "r²SCAN+rVV10 relaxation in VASP, 6 runs (100 atoms): 388 to 2,628 s each on 16 vCPUs (AMD EPYC, Intel Xeon).", "r²SCAN response to a field in VASP, 4 runs (100 atoms): 1,295 to 2,359 s each on 16 vCPUs (AMD EPYC, Intel Xeon).", "r²SCAN+rVV10 force constants in VASP, 4 runs (100 atoms): 605 to 999 s each on 16 vCPUs (AMD EPYC, Intel Xeon).", "r²SCAN+rVV10 elastic constants in VASP, 6 runs (100 atoms): 719 to 1,382 s each on 16 vCPUs (AMD EPYC, Intel Xeon).", "HSE06 levels in VASP, 4 runs (100 atoms): 174 to 309 s each on 16 vCPUs (AMD EPYC, Intel Xeon).", "r²SCAN optical spectrum in VASP, 4 runs (100 atoms): 606 to 747 s each on 16 vCPUs (AMD EPYC)."]}